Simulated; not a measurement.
{"formula": "SrCa3Cu2", "space_group": "C2/m", "property": "relaxed structure and formation energy", "method": {"name": "r²SCAN", "program": "dft", "known_error": "On layered and molecular crystals in our tests, it missed measured formation enthalpies by 0.09 eV per atom on average, and without dispersion forces made volumes 4% too large. Its competing phases and elements may have used any of our builds. Put on one zero, their energies agreed within 0.13 meV per atom in nine of ten, but about one magnetic run in fifty ended in another state."}, "notes": ["A learned potential took the relaxation's first steps, and DFT finished it. No distortion of lower symmetry was looked for, except any that an order of spins or orbitals brings, so the crystal may be unstable against one.", "The hull is built from a list of measured and predicted phases of these elements, in the same method. Most of those were relaxed by a learned potential and then loosely by DFT, which in a few left the potential's cell as it was.", "In our tests the cohesive energies of 22 transition metals missed by 0.4 eV per atom on average, and a compound carries its elements' errors in proportion.", "The states at the Fermi level are averaged over about 0.1 eV.", "A label such as Ca1 counts that element's sites, in the structure's order.", "The formation energy is relative to fcc Sr (ferromagnetic in r²SCAN, unlike the real metal; the moments lower that metal by about 8 meV per Sr atom), fcc Ca and fcc Cu.", "Our list of phases has no other structure of this formula, so none was compared."], "caution": "Some of these results are doubtful; see the notes after them.", "structure": {"cell": {"a": 17.603, "b": 4.211, "c": 12.569, "beta": 123.58}, "sites": [["Sr", "4i", 0.154, 0, 0.2421], ["Ca", "4i", 0.156, 0, 0.7517], ["Ca", "4i", 0.4117, 0, 0.0633], ["Ca", "4i", 0.4128, 0, 0.5527], ["Cu", "4i", 0.2348, 0, 0.5362], ["Cu", "4i", 0.2355, 0, 0.0378]], "relaxed_in": "r²SCAN", "before_relaxation": {"source": "a calculated one from the Alexandria database", "space_group": "C2/m", "cell": {"a": 17.457, "b": 4.262, "c": 12.376, "beta": 123.06}, "sites": [["Sr", "4i", 0.1521, 0, 0.2393], ["Ca", "4i", 0.1564, 0, 0.7487], ["Ca", "4i", 0.4127, 0, 0.0651], ["Ca", "4i", 0.4137, 0, 0.554], ["Cu", "4i", 0.2332, 0, 0.5392], ["Cu", "4i", 0.2337, 0, 0.0396]]}}, "values": {"formation_energy_eV_per_atom": -0.062, "energy_above_hull_meV_per_atom": 16, "cohesive_energy_eV_per_atom": 2.7, "band_gap_eV": 0.0, "states_at_fermi_level_per_eV_per_atom": 0.74, "unenhanced_sommerfeld_coefficient_mJ_per_K2_per_mol_of_atoms": 1.75, "density_g_per_cm3": 2.87, "volume_Å3_per_atom": 32.34, "magnetic_order": "none", "dimensions_of_bonding": 2, "is_polar": false, "nearest_neighbours_Å": {"Cu–Cu": 2.47, "Ca–Cu": 2.94, "Sr–Cu": 3.14}, "neighbours": {"Sr": "4 Cu (1 at 3.14, 2 at 3.16 and 1 at 3.57 Å) and 9 Ca at 3.92 to 4.13 Å", "Ca1": "4 Cu (1 at 3.05, 2 at 3.08 and 1 at 3.66 Å), 5 Ca (2 at 3.79, 2 at 3.93 and 1 at 4.01 Å) and 2 Sr at 3.92 Å", "Ca2": "3 Cu (1 at 2.94 and 2 at 3.02 Å), 2 Ca at 3.79 Å and 2 Sr at 3.95 Å", "Ca3": "3 Cu (1 at 3.02 and 2 at 3.04 Å), 8 Ca at 3.93 to 4.21 Å and 3 Sr (2 at 3.98 and 1 at 4.04 Å)", "Cu1": "2 Cu at 2.47 Å (117° apart), 4 Ca (1 at 3.02, 2 at 3.04 and 1 at 3.66 Å) and 3 Sr (1 at 3.14 and 2 at 3.16 Å)", "Cu2": "2 Cu at 2.48 Å (116° apart), 6 Ca at 2.94 to 3.08 Å and 1 Sr at 3.57 Å"}, "lowest_mixture_of_other_formulas": [{"formula": "Ca2Cu", "space_group": "Pnma", "share_of_atoms": 0.5, "formation_energy_eV_per_atom": -0.084, "structure_is_from": "the Materials Project"}, {"formula": "CaCu", "space_group": "P2_1/m", "share_of_atoms": 0.333, "formation_energy_eV_per_atom": -0.108, "structure_is_from": "the Materials Project"}, {"formula": "Sr", "share_of_atoms": 0.167}], "energy_above_that_mixture_meV_per_atom": 16}, "notes_on_the_results": {"notes": ["The strongest bonds, judged by their lengths, form layers, and the shortest contact between those is Ca–Ca at 3.96 Å.", "The relaxed crystal is itself among the listed phases, one from Alexandria.", "No lower state came from starting with parallel or opposed spins. The relaxation ended with a net 0.32 μB in its cell of 12 atoms, which counts as only a trace, so the final run had no spin.", "The Ca–Ca contact of 3.96 Å isn't counted as a bond, but is at most 5% longer than the bonds in Ca metal, so the crystal's bonding may well be three-dimensional after all."]}, "run_times": {"relaxation_and_ground_state": ["The learned potential PET-MAD, first guess at the structure, which DFT may not use (12 atoms): 16 s on 4 vCPUs (AMD EPYC).", "r²SCAN single point, 2 runs (12 atoms): 20 s (96 k-points, light settings) and 66 s (36 k-points, spin-polarised) on 4 vCPUs (AMD EPYC).", "r²SCAN single point, 11 runs (12 atoms): from 17 s (240 k-points) to 2.4 min (96 k-points, spin-polarised, light settings) on 16 vCPUs, summing to 9.2 min.", "r²SCAN relaxation, 2 runs (12 atoms): 19 s (240 k-points, 4 steps) and 65 s (108 k-points, spin-polarised, 5 steps) on 16 vCPUs (AMD EPYC).", "r²SCAN single point with band energies (12 atoms, 144 k-points, bands at 168 k-points): 21 s on 16 vCPUs (AMD EPYC).", "Together these used 3.0 vCPU-hours."]}}